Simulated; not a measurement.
{"formula": "PbIn2PaCl8", "space_group": "P2/m", "property": "effective masses", "method": {"name": "r²SCAN+rVV10 without spin–orbit coupling or phonons, as the bare bands' conductivity masses, averaged over each edge's carriers at 300 K", "program": "The DFT code and BoltzTraP2 26.3.1"}, "notes": ["A carrier's mass is the harmonic mean over directions.", "The distance to the next band is the least at one k-point, among the states within 0.1 eV of the edge.", "A density-of-states mass is that of one band with both spins which would hold as many carriers.", "The moments are held in their order, which a real crystal may have lost at 300 K. Another order, even of nearly the same energy, can halve or double a heavy mass.", "Values are capped at 50 mₑ. A heavier mass is only rough, and the interpolation's noise can make it far too light.", "In reality an actinide's 5f bands are much changed by spin–orbit coupling and by correlation, which are left out, so the figures for any edge that is made of them are only a rough guide.", "Coordinates of k are in the reciprocal axes of the conventional cell.", "The remaining notes are on the crystal's structure and ground state.", "Few compounds of Pa have been made, so a missing competing phase is likelier than usual.", "A partly filled 5f shell has several states in r²SCAN, and a calculation can end in one that is up to 0.1 eV per atom above the lowest, with another gap and another ranking of the magnetic orders.", "r²SCAN puts the filled 5f levels of protactinium too high and the empty ones too low, so the real gap may be much wider than r²SCAN's, as it was by 1.5 to 2 eV in our tests of three dioxides.", "The ground state's two gaps alone don't show whether spin–orbit coupling has inverted the bands.", "With spin–orbit coupling a gap in r²SCAN+rVV10 is usually too narrow, unless the bands are inverted, so it needn't be nearer the real one than the gap without.", "r²SCAN+rVV10 can choose the wrong magnetic order, or give one to a crystal that really has none."], "caution": "Some of these results are doubtful; see the notes after them.", "values": {"electron_mass_mₑ": 37, "electron_masses_by_direction_mₑ": {"along c": 23, "normal to the bc plane": 36, "along b": "over 50"}, "electron_mass_within_layers_mₑ": 49, "electron_density_of_states_mass_mₑ": 10, "effective_density_of_conduction_states_at_300_K_per_cm3": 8e+20, "conduction_bottom_at": "zone-boundary point k = (0, 0.5, 0.5)", "distance_to_the_next_conduction_band_of_its_spin_eV": 0.0, "distance_to_the_conduction_bottom_of_the_other_spin_eV": 0.31, "hole_mass_mₑ": "over 50", "hole_masses_by_direction_mₑ": {"along c": "over 50", "along b": "over 50", "normal to the bc plane": "over 50"}, "hole_mass_within_layers_mₑ": "over 50", "hole_density_of_states_mass_mₑ": 16, "effective_density_of_valence_states_at_300_K_per_cm3": 1.6e+21, "valence_top_at": "zone-boundary point k = (0.5, 0.5, 0)", "distance_to_the_next_valence_band_of_its_spin_eV": 1.09, "distance_to_the_valence_top_of_the_other_spin_eV": 1.07}, "structure": {"cell": {"a": 7.555, "b": 8.832, "c": 5.81, "beta": 102.01}, "sites": [["Pb", "1a", 0, 0, 0], ["In", "2l", 0.5, 0.2411, 0.5], ["Pa", "1b", 0, 0.5, 0], ["Cl", "2m", 0.2292, 0, 0.4547], ["Cl", "2n", 0.199, 0.5, 0.4239], ["Cl", "4o", 0.2195, 0.2711, 0.9301]], "relaxed_in": "r²SCAN+rVV10", "starting_structure": "a calculated one from the Alexandria database"}, "ground_state": {"method": "r²SCAN+rVV10", "program": "dft", "energy_above_hull_meV_per_atom": 68, "magnetic_order": "ferromagnetic", "kind_of_order_is_decided_in_this_method": false}, "notes_on_the_results": {"notes": ["Electrons, whose edge lies at the zone-boundary point k = (0, 0.5, 0.5): 22.8 mₑ along c, 35.7 normal to the bc plane and 120 along b, with a harmonic mean of 37.3. Within the layers the mass runs from 31.1 mₑ along [101] to 120 along b, with a harmonic mean of 49.2, or 38.3 with the heavier counted as 50. Their density-of-states mass, that of one band with both spins which would hold as many carriers as all their valleys do, is 10.0 mₑ. At the edge's own wavevector, the next band of its spin lies 0.11 eV higher. Among the states within 0.1 eV of the edge, that vertical distance falls to zero. The other spin's edge lies about 0.31 eV higher.", "Holes, whose edge lies at the zone-boundary point k = (0.5, 0.5, 0): 99 mₑ along c, 860 along b and 2300 normal to the bc plane, with a harmonic mean of 260. Within the layers the mass runs from 350 mₑ along [101] to 860 along b, with a harmonic mean of 500. Their density-of-states mass, that of one band with both spins which would hold as many carriers as all their valleys do, is 15.8 mₑ. At the edge's own wavevector, the next band of its spin lies 1.09 eV lower. Among the states within 0.1 eV of the edge, that vertical distance is no smaller. The other spin's edge lies about 1.07 eV lower.", "HSE06 puts the conduction bottom at zone-boundary point k = (0.5, 0, 0), so the electrons' masses may differ from these.", "HSE06 puts the valence top at zone-boundary point k = (0.5, 0, 0), so the holes' masses may differ from these.", "The gap of these bands, 1.21 eV, is well under HSE06's, 3.23, so their edges may be other states than the real ones, or have other shapes.", "The remaining notes are on the crystal's structure and ground state.", "The crystal's relaxation moved far from the starting structure.", "The ground state's moments on protactinium are the spins alone, without the orbital moments that spin–orbit coupling brings. The real moments on protactinium, and their order, may be quite different, or they may vanish.", "The magnetic order is undecided, since the lowest states are too close to rank with confidence."], "on_the_method": {"known_error": "We have no test on magnets or on bands as narrow as its electrons' and holes', whose masses depend strongly on the functional, and whose real carriers often hop as small polarons."}}, "run_times": {"this_property": ["r²SCAN+rVV10 single point with band energies, 4 runs (12 atoms, 126 k-points, spin-polarised): from 24 s (bands at 48 k-points) to 53 s (bands at 320 k-points) on 16 vCPUs (Intel Xeon), summing to 2.6 min.", "BoltzTraP2, band interpolation and Boltzmann transport (12 atoms, 10 bands, 48 irreducible k-points): 5 s on 4 vCPUs (AMD EPYC).", "Together these used 41 vCPU-minutes."]}}